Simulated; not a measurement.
{"formula": "TlCoMnCl6", "space_group": "P1", "property": "Bader charges", "method": {"name": "r²SCAN+U+rVV10 (U = 2.3 eV on Co and 1.7 eV on Mn), with Bader's analysis of the density", "program": "our DFT code", "known_error": "In our tests on over 100 crystals, our DFT code's and VASP's mean charges of an element differed by 0.01 e in the median, and by about 0.3 e at most, in perchlorates, where our DFT code's match a calculation with all the electrons."}, "notes": ["Sites are numbered by element in the order of the structure's list, and are given only where an element's atoms differ by 0.05 e or more.", "A Bader charge is not an oxidation state: in a salt it's usually smaller, and in an alloy it also counts how the atoms share the space.", "Our own script averages the atoms' charges, and gives any maximum of the density on a bond between two like atoms of a non-metal or metalloid to those atoms.", "The values leave out spin–orbit coupling.", "The remaining notes are on the crystal's structure and ground state.", "In our tests on five chlorides and bromides, the gap in r²SCAN with a U was up to 1.5 eV too narrow.", "r²SCAN+U+rVV10 can choose the wrong magnetic order, or give one to a crystal that really has none."], "caution": "The crystal's structure or ground state is in some doubt; see the notes after the results.", "structure": {"cell": {"a": 6.229, "b": 6.237, "c": 6.838, "alpha": 90.57, "beta": 91.43, "gamma": 117.88}, "sites": [["Tl", "1a", 0, 0, 0], ["Co", "1a", 0.3311, 0.6817, 0.4998], ["Mn", "1a", 0.6691, 0.3354, 0.5027], ["Cl", "1a", 0.0042, 0.6257, 0.2833], ["Cl", "1a", 0.3701, 0.9946, 0.7202], ["Cl", "1a", 0.3781, 0.365, 0.3029], ["Cl", "1a", 0.6319, 0.6199, 0.7044], ["Cl", "1a", 0.6383, 0.0039, 0.3122], ["Cl", "1a", 0.9971, 0.3699, 0.6948]], "relaxed_in": "r²SCAN+U+rVV10 (U = 2.3 eV on Co and 1.7 eV on Mn)", "starting_structure": "a calculated one from the Alexandria database"}, "values": {"mean_charges_e": {"Tl": 0.82, "Co": 1.28, "Mn": 1.6, "Cl": -0.62}, "charges_of_unlike_sites_e": {"Cl1": -0.67, "Cl2": -0.67, "Cl3": -0.58, "Cl4": -0.59, "Cl5": -0.6, "Cl6": -0.59}, "mean_basin_volumes_Å3": {"Tl": 31.4, "Co": 10.6, "Mn": 9.7, "Cl": 29.5}}, "ground_state": {"method": "r²SCAN+U+rVV10", "program": "our DFT code", "energy_above_hull_meV_per_atom": 77, "magnetic_order": "ferrimagnetic", "kind_of_order_is_decided_in_this_method": false}, "notes_on_the_results": {"notes": ["The basins leave out 2% of the cell, where the density is under 0.001 electrons per bohr³.", "The remaining notes are on the crystal's structure and ground state.", "The crystal's structure is within 0.1 Å of space group C2.", "The magnetic order is undecided, since the lowest states are too close to rank with confidence.", "The gap depends on the order: in r²SCAN+U+rVV10 and on the same k-points, another state, with opposed spins and no net moment, has a gap that is 0.17 eV wider."]}, "run_times": {"this_property": ["Our DFT code, r²SCAN+U+rVV10 single point with Bader charges (9 atoms, 192 k-points, spin-polarised): 2.1 min on 16 vCPUs (Intel Xeon)."]}}